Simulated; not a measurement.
{"formula": "La2SnS5", "space_group": "Pbam", "property": "point defect", "of": {"defect": "La on Sn's site"}, "method": {"name": "HSE06 supercell at one k-point, with the atoms held where r²SCAN left them after a search in PBEsol, and corrected for its size", "program": "VASP 6.6.1, with our DFT code for the band gap and the permittivities, and pydefect 0.10.1 for the correction", "known_error": "This sort of defect wasn't checked systematically, but donors' levels deeper than 0.1 eV were 0.3 eV from measured ones on average, and anion vacancies' 0.5 eV; it binds localised holes less deeply than our study in r²SCAN, by up to 2 eV in the widest gaps."}, "notes": ["Where La has a partly filled d or f shell, its levels are less sure, since its structures and spins come from semilocal functionals, and a hybrid too can misplace such a shell.", "Only the nearest neighbours are listed, so longer bonds may be left out."], "caution": "Some of these results are doubtful; see the notes after them.", "structure": {"cell": {"a": 7.978, "b": 11.352, "c": 4.024}, "sites": [["La", "4g", 0.0742, 0.3312, 0], ["Sn", "2b", 0, 0, 0.5], ["S", "2d", 0, 0.5, 0.5], ["S", "4g", 0.1867, 0.0697, 0], ["S", "4h", 0.1431, 0.7987, 0.5]], "relaxed_in": "r²SCAN", "starting_structure": "a calculated one from the Materials Project"}, "values": {"host_band_gap_eV": 0.59, "stable_charges": [0, -1], "further_charges_may_be_stable": true, "transition_levels": [{"charges": "0/-1", "above_valence_band_eV": null, "below_conduction_band_eV": null}]}, "ground_state": {"method": "r²SCAN", "program": "our DFT code", "energy_above_hull_meV_per_atom": 0, "magnetic_order": "none"}, "notes_on_the_results": {"notes": ["Charges from +1 to −1 were calculated, in a supercell of 64 atoms whose images lie 11.3 Å apart. There, at one mean-value k-point, away from Γ, VASP relaxed eleven defect structures with PBEsol, and then, with r²SCAN, the best at each charge that the defect held. A relaxation stops, often at its first step in the second functional, once it is predicted to gain under 4 meV more in the first or 8 meV in the second, and that gain is counted. One that runs out of steps may have up to 50 meV left. The size correction (after Kumagai and Oba) uses a static permittivity of 22 to 27 by axis, from our DFT code's perturbation theory with r²SCAN. That functional gives this crystal a direct gap of only 0.31 eV, so the permittivity is a rough one, from a coarse k-mesh that avoids the points of high symmetry.", "VASP then ran HSE06 on two of the defect's structures and on the perfect cell, with the atoms held. Those are the states that were stable in r²SCAN or might become so, with any other spin that lay lowest in PBEsol but that neither of the two could hold, and the hybrid hasn't tested any other charge. The valence-band top is the perfect cell's highest level, moved by r²SCAN's step from its k-point to the true top, and the gap of 0.6 eV is HSE06's by our DFT code. These values leave out spin–orbit coupling, which hardly changes the ground state's gap.", "A carrier is widely spread in the hybrid. In so small a cell its exchange with itself and the size correction then make its level too deep, so that isn't settled. In our tests such acceptors came out 0.15 to 0.35 eV deeper than measured.", "As the Fermi level rises through the gap, the defect's charge goes from 0 to −1. (0/−1) isn't settled, and came out 0.19 eV above the valence-band top and 0.40 eV below the conduction-band bottom. No positive state was found to be stable in the gap (but no starting structure put a second hole into the first one's distortion).", "Counting from the valence-band top, the study from r²SCAN's energies, in the same gap, has (0/−1) at 0.27 eV. That study's energy at a charge of 0 isn't plain r²SCAN's, whose self-interaction tends to spread a carrier. The trapped hole's energy is taken from its orbital, as calculated in the same structure without that carrier.", "At a charge of −1, it has 7 S at 2.80 to 3.27 Å, where Sn had 6 S at 2.55 to 2.63 Å, and lies 0.4 Å off the site. At a charge of 0, with one unpaired electron and 49% of the atoms' spin on one S, it has 7 S at 2.77 to 3.26 Å, where Sn had 6 S at 2.55 to 2.63 Å, and lies 0.4 Å off the site.", "At a charge of 0 a carrier has a wide orbital, which in so small a cell gains up to 0.09 eV too much by exchange with itself, so it may be bound that much less.", "The remaining notes are on the crystal's structure and ground state.", "In r²SCAN, a gap as narrow as this crystal's is often half the real one, or less."]}, "run_times": {"this_property": ["Our DFT code, r²SCAN single point (16 atoms, 24 k-points): 13 s on 4 vCPUs (AMD EPYC).", "Our DFT code, HSE06 single point with band energies, 2 runs (16 atoms, 48 k-points): 2.0 min (bands at 1 k-point) and 2.6 min (bands at 4 k-points) on 32 vCPUs (AMD EPYC).", "Our DFT code, r²SCAN single point with band energies (16 atoms, 72 k-points, bands at 4 k-points): 24 s on 4 vCPUs (AMD EPYC).", "Our DFT code, r²SCAN DFPT permittivity and Born charges with their ground state (16 atoms, 30 k-points): 2.5 min on 16 vCPUs (AMD EPYC).", "Our DFT code, r²SCAN DFPT Γ-point phonons with their ground state (16 atoms, 30 k-points): 21 min on 16 vCPUs (AMD EPYC).", "pydefect, finite-size charge corrections, 18 runs: 2 to 4 s each on 4 vCPUs (AMD EPYC), summing to 55 s.", "Its runs, timed or not, include those on the perfect crystal, and the semilocal search for the defect's structures."]}}